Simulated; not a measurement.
{"formula": "Cs2LiScI6", "space_group": "P-3m1", "property": "large polarons", "method": {"name": "r²SCAN+rVV10, by Fröhlich's model and Feynman's solution of it, from the band masses, the Born charges and the vibrations at Γ, with the response to a field in r²SCAN", "program": "dft", "known_error": "In our tests on six simple semiconductors and halides, the electrons' coupling lay within 20% of the value that follows from measurements in five (listed by Devreese, arXiv:cond-mat/0004497) and was half of it in CuCl (whose measured phonon we took from memory), and holes, edges of d or f bands and compounds of Pb, Bi or Po weren't tested."}, "notes": ["Spin–orbit coupling is left out. Where an edge is made of the levels of I, other than s levels, it can change that carrier's mass severalfold, and the other values change with the mass.", "Masses are in electron masses, at the polar phonons' energy from each band edge, and α is the Fröhlich coupling. The model leaves out short-range forces, which can trap a carrier whatever its α.", "The remaining notes are on the crystal's structure and ground state.", "The gap of a halide in r²SCAN+rVV10 is typically 25 to 35% too narrow, by our tests."], "caution": "Some of these results are doubtful; see the notes after them.", "structure": {"cell": {"a": 8.154, "c": 6.892}, "sites": [["Cs", "2d", "1/3", "2/3", 0.2553], ["Li", "1a", 0, 0, 0], ["Sc", "1b", 0, 0, 0.5], ["I", "6i", 0.166, 0.834, 0.7437]], "relaxed_in": "r²SCAN+rVV10", "starting_structure": "a calculated one from the Materials Cloud three-dimensional crystals database, as copied in the data set Massive Atomic Diversity"}, "values": {"electron_frohlich_coupling": null, "electron_polaron_binding_meV": null, "electron_polaron_mass_m_e": null, "hole_frohlich_coupling": null, "hole_polaron_binding_meV": null, "hole_polaron_mass_m_e": null, "mean_longitudinal_polar_phonon_meV": null}, "ground_state": {"method": "r²SCAN+rVV10", "program": "dft", "energy_above_hull_meV_per_atom": 0, "magnetic_order": "none"}, "notes_on_the_results": {"notes": ["A polar vibration is so soft that the coupling depends on small errors in the forces. The lowest polar one lies at 38 cm⁻¹, and its kinetic energy is 75% Cs and 23% I. Adding (2.5 meV)² to the square of each vibration's energy changes the coupling by more than our limit of 8%.", "ε∞ is 3.84 and ε₀ is 8.39, and 1/ε∞ − 1/ε₀, as a mean over directions, is 0.141. The longitudinal polar modes that screen most lie between 6 and 32 meV. One mean stands for them only roughly. Of all this, only ε∞ counts as a value.", "Electrons, at Γ: the conductivity mass is 1.8, and α uses ⟨√m⟩² = 1.8. Summed over the polar modes, α is 6.05, and with a mean phonon of 15 meV the length √(ħ/2mω) is 12.0 Å. The polaron is bound by 101 meV, and its mass is 12. The polaron's binding and mass are unsure, since so strongly coupled a carrier may well trap itself and hop, which a large polaron's model doesn't describe. Another valley at L, 0.13 eV further from the gap, is left out. None of these numbers for the electrons counts as a value, since they rest on that soft vibration.", "Holes, at Γ: the conductivity mass is 0.89, and α uses ⟨√m⟩² = 0.91. Summed over the polar modes, α is 4.35, and with a mean phonon of 15 meV the length √(ħ/2mω) is 16.6 Å. The polaron is bound by 69.9 meV, and its mass is 2.7. None of these numbers for the holes counts as a value, since they rest on that soft vibration."]}, "run_times": {"this_property": ["r²SCAN+rVV10 finite-difference Γ-point phonons with their ground state (10 atoms, 48 k-points): 2.0 min on 16 vCPUs (Intel Xeon).", "r²SCAN DFPT permittivity and Born charges with their ground state (10 atoms, 48 k-points, further k-points of its own for the field's response): 26 s on 16 vCPUs (AMD EPYC).", "r²SCAN+rVV10 single point with band energies (10 atoms, 36 k-points, bands at 56 k-points): 15 s on 16 vCPUs (AMD EPYC).", "r²SCAN+rVV10 single point with band energies, 4 runs (10 atoms, 36 k-points): from 17 s (bands at 5 k-points) to 27 s (bands at 22 k-points) on 4 vCPUs (Intel Xeon), summing to 84 s.", "Together these used 49 vCPU-minutes."]}}